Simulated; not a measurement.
{"formula": "YCo4Sb2", "space_group": "P4_2/mnm", "property": "electric field gradients and quadrupole couplings", "method": {"name": "r²SCAN", "program": "dft", "known_error": "In our tests on 74 crystals, none a known magnet or with a U, 83 quadrupole couplings lay typically 10% from the measured ones, but small ones can be far off, and in four salts with nearly degenerate d orbitals Fe's Mössbauer splittings were mostly 1.6 to 3 times too large."}, "notes": ["The gradients are for atoms at rest. Vzz is the tensor's principal value of largest size. A coupling is the size of eQVzz/h, for the isotope's tabulated quadrupole moment Q (Stone, IAEA, INDC(NDS)-0833, 2021).", "Spin–orbit coupling is left out, which can move the gradients at and beside Sb. In our tests it moved some heavy elements' by next to nothing, and Bi's in Bi₂Se₃ by over half.", "The gradients are those of the magnetic state, whose order, uneven filling of the orbitals or slight distortion can give a site a gradient or an asymmetry that the structure's symmetry forbids. Where it makes a site's atoms differ, the largest is given. An NQR line leaves out the hyperfine field of that order, which would split it.", "The remaining notes are on the crystal's structure and ground state.", "r²SCAN puts the magnetic metals Cr, Fe and Co too low in energy beside many of their compounds, so one that has been made can seem unstable, most of all where that element is among its competing phases.", "r²SCAN can give a metal moments that are too large, or that the real one lacks, and can choose the wrong order."], "caution": "Some of these results are doubtful; see the notes after them.", "values": {"sites": {"Y": {"Vzz_1e21_V_per_m2": 2.82, "asymmetry": 0.47}, "Co": {"Vzz_1e21_V_per_m2": 2.49, "asymmetry": 0.55, "isotope": "59Co", "quadrupole_coupling_size_MHz": 25.3, "highest_NQR_line_MHz": 5.24}, "Sb": {"Vzz_1e21_V_per_m2": 10.8, "asymmetry": 0.74, "Vzz_axis": "at right angles to c", "isotope": "121Sb", "quadrupole_coupling_size_MHz": 141, "highest_NQR_line_MHz": 39.0}}}, "structure": {"cell": {"a": 7.571, "c": 4.053}, "sites": [["Y", "2a", 0, 0, 0], ["Co", "8i", 0.1317, 0.587, 0], ["Sb", "4f", 0.2835, 0.2835, 0]], "relaxed_in": "r²SCAN", "starting_structure": "a guess, made by putting other elements into a known structure and scaling its cell"}, "ground_state": {"method": "r²SCAN", "program": "dft", "energy_above_hull_meV_per_atom": 227, "magnetic_order": "ferromagnetic"}, "notes_on_the_results": {"notes": ["By Löwdin's projections, Sb's p orbital along the axis of Vzz holds 1.25 electrons, and the two across it 1.35 each on average. These counts move charge from anions to cations, so they compare only between sites with like neighbours, and to about 0.03 electron. In our tests an imbalance of under 0.2 electron followed the gradient poorly.", "At Y and Co, a coarser mesh of k-points may change the gradient by up to a quarter, or by 0.04 × 10²¹ V/m² where it is small."]}, "run_times": {"this_property": ["r²SCAN single point with electric field gradients, 2 runs (14 atoms, spin-polarised): 53 s (384 k-points) and 92 s (784 k-points) on 16 vCPUs (Intel Xeon).", "r²SCAN single point (14 atoms, 384 k-points, spin-polarised): 98 s on 16 vCPUs (Intel Xeon).", "Together these used 65 vCPU-minutes."]}}